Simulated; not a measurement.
{"formula": "HoNi4B", "space_group": "P6/mmm", "property": "plasma frequency and Fermi velocity", "method": {"name": "r²SCAN", "program": "Our DFT code and BoltzTraP2 26.3.1", "known_error": "In our tests on 28 metals, its plasma frequencies missed the measured ones by 13% in the median and were mostly too high, most of all in the magnets Fe and FeSn, at 1.7 and 2.6 times the measured."}, "notes": ["BoltzTraP2 interpolated the bands from 320 irreducible k-points. The sums over the Fermi surface are at 300 K, without spin–orbit coupling. The plasma frequency is Drude's, unscreened. All electrons are taken to have one mean free path λ, which isn't calculated. Correlations that make electrons heavier are left out.", "The remaining notes are on the crystal's structure and ground state.", "Ho is calculated as trivalent, with its 4f electrons held in the core, so their moment and levels are left out. Its PAW file is pslibrary's, regenerated with an added f projector that was set by agreement with VASP."], "structure": {"cell": {"a": 4.916, "c": 6.88}, "sites": [["Ho", "1a", 0, 0, 0], ["Ho", "1b", 0, 0, 0.5], ["Ni", "2c", "1/3", "2/3", 0], ["Ni", "6i", 0.5, 0, 0.2913], ["B", "2d", "1/3", "2/3", 0.5]], "relaxed_in": "r²SCAN", "starting_structure": "a measured one from the Crystallography Open Database"}, "values": {"plasma_frequency_eV": 3.65, "rms_fermi_velocity_1e5_m_per_s": 4.14, "resistivity_times_mean_free_path_1e-16_ohm_m2": 16.0, "lowest_plasma_frequency_eV": 2.81, "highest_plasma_frequency_eV": 4.93, "resistivity_times_mean_free_path_along_best_axis_1e-16_ohm_m2": 9.17, "resistivity_times_mean_free_path_along_worst_axis_1e-16_ohm_m2": 25.4}, "ground_state": {"method": "r²SCAN", "program": "our DFT code", "energy_above_hull_meV_per_atom": 0, "magnetic_order_without_4f_moments": "none"}, "notes_on_the_results": {"notes": ["The plasma frequency is 2.81 eV in the ab plane and 4.93 along c, with a root mean square of 3.65. On their own k-mesh, these sums have 0.36 states per eV and atom at the Fermi level.", "The resistivity times λ is 25.4 × 10⁻¹⁶ Ω m² in the ab plane and 9.17 along c, with a harmonic mean of 16.0."]}, "run_times": {"this_property": ["Our DFT code, r²SCAN single point with band energies (12 atoms, 384 k-points, bands at 56 k-points): 21 s on 4 vCPUs (AMD EPYC).", "Our DFT code, r²SCAN single point with band energies, 4 runs (12 atoms, 384 k-points): from 13 s (bands at 144 k-points) to 18 s (bands at 320 k-points) on 16 vCPUs (AMD EPYC), summing to 65 s.", "BoltzTraP2, band interpolation and Boltzmann transport, 3 runs (12 atoms): from 3 s (9 bands, 56 irreducible k-points) to 5 s (10 bands, 320 irreducible k-points) on 4 vCPUs (AMD EPYC), summing to 12 s.", "Together these used 20 vCPU-minutes."]}}